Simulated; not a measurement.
{"formula": "Pt3Sn", "space_group": "Pm-3m", "property": "lattice thermal conductivity", "of": {"temperature_K": 300}, "method": {"name": "harmonic phonons by finite displacements in r²SCAN", "program": "Our DFT code for the forces and phonopy 4.13 for the interpolation, with our own scripts for the force constants and sums", "known_error": "In our tests of r²SCAN, 11 of 136 crystals with a measured structure had an imaginary mode, and in 7 crystals whose lowest mode was at 20i to 73i cm⁻¹, VASP's lay within 9 cm⁻¹ of it."}, "notes": ["The electrons are smeared by 0.15 eV, which weakens any anomaly that comes from the Fermi surface.", "In a metal an imaginary mode can depend on the functional: in our test on a compound without moments, one of about 70i cm⁻¹ in r²SCAN was a real 75 in PBEsol.", "The k-points can move a metal's low modes far: in our tests a denser mesh raised one by half in one metal, and made a large imaginary one real in another.", "The values leave out spin–orbit coupling."], "structure": {"cell": {"a": 4.025}, "sites": [["Pt", "3c", 0, 0.5, 0.5], ["Sn", "1a", 0, 0, 0]], "relaxed_in": "r²SCAN", "starting_structure": "a measured one from the Crystallography Open Database"}, "values": {"conductivity_W_per_m_K": null}, "ground_state": {"method": "r²SCAN", "program": "our DFT code", "energy_above_hull_meV_per_atom": 0, "magnetic_order": "none"}, "notes_on_the_results": {"notes": ["No conductivity was calculated, since the Boltzmann equation needs every phonon to be real.", "There are imaginary modes at 1 of the 5 wavevectors that were calculated. The lowest calculated mode is 10i cm⁻¹ at R. It has 100% of its kinetic energy on Pt. Pt moves furthest. So the crystal, as calculated, would probably distort at 0 K, unless zero-point motion prevents it. Heat can make such a structure stable, which harmonic phonons can't show.", "The remaining notes are on the crystal's structure and ground state.", "Spin–orbit coupling takes the ground state's density of states at the Fermi level from 0.30 to 0.37 per eV per atom."]}, "run_times": {"this_property": ["Our DFT code, r²SCAN single point, 2 runs (4 atoms): 5 s (2,000 k-points) and 9 s (5,488 k-points) on 4 vCPUs (AMD EPYC).", "Our DFT code, r²SCAN single point, 9 runs: from 12 s (4 atoms, 2,000 k-points) to 2.8 min (16 atoms, 500 k-points) on 16 vCPUs (AMD EPYC), summing to 11 min.", "phonopy, phonon spectrum and thermal properties from given force constants (4 atoms): 2 s on 4 vCPUs (Intel Xeon).", "phonopy, phonon density of states from given force constants (4 atoms): 2 s on 4 vCPUs (Intel Xeon).", "Together these used 3.0 vCPU-hours."]}}